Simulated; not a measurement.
{"formula": "Sn2MoO6", "space_group": "P321", "property": "band gap", "method": {"name": "HSE06, without phonons or spin–orbit coupling", "program": "dft", "known_error": "In our one test on a magnet of a 4d or 5d metal HSE06's gap was about 2 eV wider than the measured one, and in 44 magnetic insulators of 3d metals it missed by 0.7 eV on average."}, "notes": ["Whether the gap is direct is judged in the zone of the magnetic cell, which is twice as large as the crystal's primitive cell and folds its bands.", "Spin–orbit coupling, which is left out, may change this gap.", "An atomic sphere holds only a third to three quarters of a 4d or 5d ion's spin.", "The remaining notes are on the crystal's structure and ground state.", "The gap in r²SCAN+U may be too narrow, but a U on Mo or W can also open a gap in a crystal that is really a metal.", "r²SCAN+U can choose the wrong magnetic order, or give one to a crystal that really has none."], "caution": "Some of these results are doubtful; see the notes after them.", "values": {"band_gap_eV": 1.47, "gap_type": "indirect", "least_direct_gap_eV": 1.64, "band_gap_with_spin_orbit_eV": null, "sizes_of_the_largest_moments_within_atomic_spheres_μB": {"Mo": 1.1}}, "structure": {"cell": {"a": 8.951, "c": 4.589}, "sites": [["Sn", "3e", 0.3575, 0, 0], ["Sn", "3f", 0.6921, 0, 0.5], ["Mo", "1a", 0, 0, 0], ["Mo", "2d", "1/3", "2/3", 0.496], ["O", "6g", 0.0998, 0.2216, 0.2317], ["O", "6g", 0.1127, 0.5729, 0.2588], ["O", "6g", 0.2173, 0.4452, 0.7332]], "relaxed_in": "r²SCAN+U (U = 2.7 eV on Mo)", "starting_structure": "a calculated one from the Alexandria database"}, "ground_state": {"method": "r²SCAN+U", "program": "dft", "energy_above_hull_meV_per_atom": 88, "band_gap_eV": 1.33, "band_gap_with_spin_orbit_eV": 1.33, "magnetic_order": "antiferromagnetic"}, "notes_on_the_results": {"notes": ["HSE06's state is the lower of two that were found with the d or f orbitals filled differently, by 18 meV per atom.", "HSE06 can hold up moments and open a false gap in a compound of a 4d or 5d metal that is really a metal, as many ruthenates and molybdates are.", "HSE06 with spin–orbit coupling isn't set up here for magnets. The change that the coupling makes in r²SCAN+U would leave a gap of 1.47 eV, but what it does to this partly filled shell there needn't hold in HSE06.", "The remaining notes are on the crystal's structure and ground state.", "Another structure of this formula, one from Alexandria in space group P4_2/mnm, lies 71 meV per atom below the crystal."]}, "run_times": {"this_property": ["HSE06 single point with band energies, 2 runs (54 atoms, 18 k-points, bands at 3 k-points, spin-polarised): 11 to 17 min each on 32 vCPUs (AMD EPYC).", "PBEsol+U single point, 2 runs (54 atoms, 9 k-points, spin-polarised): 22 to 26 s each on 4 vCPUs (AMD EPYC).", "PBEsol+U search for the lowest filling of the orbitals (54 atoms, 9 k-points, spin-polarised, light settings): 1.9 min on 16 vCPUs (AMD EPYC).", "Together these used 16 vCPU-hours."]}}